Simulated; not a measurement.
{"formula": "CaY2ZrO6", "space_group": "R3", "property": "point defect", "of": {"defect": "Y on Ca's site"}, "method": {"name": "HSE06 supercell at one k-point, with the atoms held where r²SCAN left them after a search in PBEsol, and corrected for its size", "program": "VASP 6.6.1, with our DFT code for the band gap and the permittivities, and pydefect 0.10.1 for the correction"}, "notes": ["Charges from +1 to −3 were calculated, in a supercell of 60 atoms whose images lie 10.0 Å apart. There, at one mean-value k-point, away from Γ, VASP relaxed 21 defect structures with PBEsol, and then, with r²SCAN, the best at each charge that the defect held. A relaxation stops, often at its first step in the second functional, once it is predicted to gain under 4 meV more in the first or 8 meV in the second, and that gain is counted. One that runs out of steps may have up to 50 meV left. The size correction (after Kumagai and Oba) uses a static permittivity of 14.8 to 15.3 by axis.", "This Y has its usual valence at a charge of +1, so at −2 the last electrons may be trapped on the host's atoms beside it. Only the nearest neighbours are listed, so longer bonds may be left out.", "The remaining notes are on the crystal's structure and ground state.", "The gap in r²SCAN is typically 20 to 30% too narrow, by our tests."], "caution": "Some of these results are doubtful; see the notes after them.", "values": {"host_band_gap_eV": 6.23, "stable_charges": null, "transition_levels": [{"charges": "+1/0", "above_valence_band_eV": null, "below_conduction_band_eV": null}, {"charges": "0/-2", "above_valence_band_eV": null, "below_conduction_band_eV": null}]}, "structure": {"cell": {"a": 5.707, "c": 14.949}, "sites": [["Ca", "3a", 0, 0, 0], ["Y", "3a", 0, 0, 0.2188], ["Y", "3a", 0, 0, 0.7207], ["Zr", "3a", 0, 0, 0.5086], ["O", "9b", 0.01, 0.3697, 0.7807], ["O", "9b", 0.0586, 0.6748, 0.2741]], "relaxed_in": "r²SCAN", "starting_structure": "a calculated one from the Alexandria database"}, "ground_state": {"method": "r²SCAN", "program": "our DFT code", "energy_above_hull_meV_per_atom": 43, "magnetic_order": "none"}, "notes_on_the_results": {"notes": ["VASP then ran HSE06 on four of the defect's structures and on the perfect cell, with the atoms held. Those are the states that were stable in r²SCAN or might become so, and the hybrid hasn't tested any other charge. The valence-band top is the perfect cell's highest level, moved by r²SCAN's step from its k-point to the true top, and the gap of 6.2 eV is HSE06's by our DFT code.", "As the Fermi level rises through the gap, the defect's charge seems to go from +1 to 0, then −2. (+1/0) isn't settled: at a charge of 0, the study in r²SCAN, with self-interaction taken out, traps its electron, and the hybrid binds it less than that study does, and by under 0.6 eV if at all, on a structure from that study. (0/−2) isn't settled: at a charge of 0, the study in r²SCAN, with self-interaction taken out, traps its electron, and the hybrid binds it less than that study does, and by under 0.6 eV if at all, on a structure from that study. The charge of −2 may not be stable at all, since the state at a charge of 0 may lie lower.", "Counting from the valence-band top, the study from r²SCAN's energies, in the same gap, has (+1/0) at 5.34 eV; (0/−2) unsettled at 6.07 eV. That study's energy at a charge of 0 isn't plain r²SCAN's, whose self-interaction tends to spread a carrier. The trapped electron's energy is taken from its orbital, as calculated in the same structure without that carrier.", "At a charge of +1, it has 6 O at 2.22 to 2.38 Å, where Ca had 6 O at 2.29 to 2.46 Å. At a charge of −2, with one unpaired electron and 61% of the atoms' spin on one Zr, it has 6 O at 2.21 to 2.69 Å, where Ca had 6 O at 2.29 to 2.46 Å, and lies 0.3 Å off the site.", "With self-interaction taken out, the study in r²SCAN traps an electron 0.89 eV from the conduction-band bottom, at a charge of 0. Methods can differ by half an eV or more on such a carrier, even on one structure.", "At a charge of −1 the extra electrons spread widely from each of the search's usual starting structures that settled in PBEsol, whose conduction band lies too low. A DX centre isn't ruled out.", "These further numbers aren't settled. A state at a charge of 0 isn't counted, since a carrier is bound less than in r²SCAN with its self-interaction taken out. If it is counted, then by HSE06's own states, at +1, 0, −2 and −3, (+1/0) lies 0.38 eV below the conduction-band bottom, and (0/−2) lies 0.27 eV below the conduction-band bottom.", "HSE06 often makes so wide a gap too narrow, by a few tenths of an eV or, in the widest, by over 2 eV, so levels may lie further from one edge or both than is given, and one just inside the true gap may be missed."], "on_the_method": {"known_error": "This sort of defect wasn't checked systematically, but donors' levels deeper than 0.1 eV were 0.3 eV from measured ones on average, and anion vacancies' 0.5 eV."}}, "run_times": {"this_property": ["Our DFT code, r²SCAN single point (10 atoms, 4×4×4 k-mesh): 6 s on 4 vCPUs (AMD EPYC).", "Our DFT code, HSE06 single point with band energies (10 atoms, 50 k-points, bands at 6 k-points): 74 s on 16 vCPUs (AMD EPYC).", "Our DFT code, r²SCAN single point with band energies (10 atoms, 5×5×5 k-mesh, bands at 4 k-points): 5 s on 4 vCPUs (AMD EPYC).", "Our DFT code, r²SCAN DFPT Γ-point phonons, permittivity and Born charges with their ground state (10 atoms, 4×4×4 k-mesh, further k-points of its own for the field's response): 19 s on 16 vCPUs (AMD EPYC).", "pydefect, finite-size charge corrections, 32 runs: 2 to 4 s each on 4 vCPUs, summing to 81 s.", "Its runs, timed or not, include those on the perfect crystal, and the semilocal search for the defect's structures."]}}